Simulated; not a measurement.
{"formula": "NiCo2SiO4", "space_group": "Cm", "property": "relaxed structure and formation energy", "method": {"name": "r²SCAN+U (U = 2.4 eV on Ni and 2.3 eV on Co)", "program": "dft", "known_error": "On oxides and halides with a U in our tests, it missed measured formation enthalpies by 0.03 eV per atom and volumes by 1% on average. Its competing phases and elements may have used any of our builds. Put on one zero, their energies agreed within 0.13 meV per atom in nine of ten, but about one magnetic run in fifty ended in another state."}, "notes": ["A learned potential took the relaxation's first steps, and DFT finished it. No distortion of lower symmetry was looked for, except any that an order of spins or orbitals brings, so the crystal may be unstable against one.", "The hull is built from a list of measured and predicted phases of these elements, in the same method. Most of those were relaxed by a learned potential and then loosely by DFT, which in a few left the potential's cell as it was.", "The energies of the metals with a U, and of O₂, F₂ and Cl₂, each have a shift that is fitted to measured formation enthalpies.", "A label such as O1 counts that element's sites, in the structure's order.", "The formation energy is relative to Ni's fitted energy, Co's fitted energy, diamond Si and O₂'s fitted energy.", "Our list of phases has no other structure of this formula, so none was compared.", "In our tests on oxides, the gap in r²SCAN with a U missed measured ones by 0.5 eV on average, and was about as often too wide as too narrow.", "r²SCAN+U can choose the wrong magnetic order, or give one to a crystal that really has none.", "With a U, an order of the d orbitals can distort a crystal far more than it really does."], "caution": "Some of these results are doubtful; see the notes after them.", "values": {"formation_energy_eV_per_atom": -1.528, "energy_above_hull_meV_per_atom": 286, "band_gap_eV": 0.12, "gap_is_direct": false, "least_direct_gap_eV": 1.59, "density_g_per_cm3": 4.94, "volume_Å3_per_atom": 11.29, "magnetic_order": "ferromagnetic", "kind_of_order_is_decided_in_this_method": false, "net_moment_μB_per_formula_unit": 6.0, "dimensions_of_bonding": 3, "is_polar": true, "nearest_neighbours_Å": {"Si–O": 1.62, "Ni–O": 1.94, "Co–O": 2.03}, "neighbours": {"Ni": "3 O (2 at 1.94 and 1 at 2.11 Å) and 2 Co at 2.66 Å [NiO₃, with angles of 98 and 155°]", "Co": "4 O at 2.03 to 2.08 Å, 1 Ni at 2.66 Å and 1 Co at 2.76 Å [CoO₄, with angles of 99 to 123°]", "Si": "4 O (1 at 1.62, 2 at 1.64 and 1 at 1.65 Å) [SiO₄ tetrahedron, angles 105 to 113°]", "O1": "1 Si at 1.62 Å and 2 Co at 2.08 Å", "O2": "1 Si at 1.65 Å, 2 Co at 2.03 Å and 1 Ni at 2.11 Å", "O3": "1 Si at 1.64 Å, 1 Ni at 1.94 Å and 2 Co at 2.04 and 2.07 Å"}, "shortest_distances_of_other_pairs_Å": {"Co–Si": 3.13, "Ni–Si": 3.21}, "lowest_mixture_of_other_formulas": [{"formula": "Co2SiO4", "space_group": "Pnma", "share_of_atoms": 0.875, "formation_energy_eV_per_atom": -2.073}, {"formula": "Ni", "share_of_atoms": 0.125}], "energy_above_that_mixture_meV_per_atom": 286}, "structure": {"cell": {"a": 6.549, "b": 6.372, "c": 5.204, "beta": 123.7}, "sites": [["Ni", "2a", 0, 0, 0], ["Co", "4b", 0.0847, 0.2164, 0.6304], ["Si", "2a", 0.5774, 0, 0.1342], ["O", "2a", 0.5216, 0, 0.4004], ["O", "2a", 0.8774, 0, 0.2982], ["O", "4b", 0.4594, 0.2029, 0.9044]], "relaxed_in": "r²SCAN+U (U = 2.4 eV on Ni and 2.3 eV on Co)", "before_relaxation": {"source": "a calculated one from the Alexandria database", "space_group": "Fmm2", "cell": {"a": 6.414, "b": 6.559, "c": 8.738}, "sites": [["Ni", "4a", 0, 0, 0], ["Co", "8b", 0.25, 0.25, 0.2069], ["Si", "4a", 0, 0, 0.4536], ["O", "8c", 0, 0.2034, 0.5638], ["O", "8d", 0.2129, 0, 0.3453]]}}, "notes_on_the_results": {"notes": ["The crystal's relaxation began in space group Fmm2 with 8 atoms in the primitive cell, and didn't keep that symmetry.", "Through its 3 O, Ni shares corners with 6 Co and 3 Si. Through its 4 O, Co shares corners with 3 Ni, 4 Co (Co–O–Co 85 to 121°) and 4 Si. Through its 4 O, Si shares corners with 3 Ni and 8 Co.", "The lowest calculated mixture of competing phases rests on the fitted energy of Ni, with which that metal's compounds are usually off by 0.1 eV for each of its atoms, and seldom by over 0.3. Alloys and other metal-rich compounds of Ni are left out in r²SCAN+U, and one of them might lower the mixture.", "The magnetic order is undecided, since an order that lay near or below parallel spins in rougher runs has no final run on this structure.", "The gap depends on the magnetic order: on the k-points of the final runs in r²SCAN+U, an order with opposed spins at +3.7 meV per Ni or Co atom has a gap about 0.7 eV wider than the given order's.", "Occupations of the d shells' natural orbitals, out of 1 for each spin, with U = 2.3 eV on Co and 2.4 eV on Ni: Ni, majority 0.99 × 3, 0.98, 0.92 and minority 0.98, 0.97 × 2, 0.88, 0.18; Co, majority 1.00 × 2, 0.99 × 3 and minority 0.99 × 2, 0.34, 0.08, 0.06.", "The electrons with a U may settle in several states, and this is the lowest that a search found in this cell. The orbitals with a U have less symmetry than the starting structure, and the atoms were free to follow.", "The band gap runs from the top of the valence bands at the zone-boundary point k = (0, 0, 0.5) in the minority spin to the bottom of the conduction bands at Γ in the other. The least direct gap within one spin lies at a point near k = (0.21, 0, 0.09). Here k is in the reciprocal axes of the conventional cell."]}, "run_times": {"relaxation_and_ground_state": ["The learned potential PET-OMat, first guess at the structure, which DFT may not use (8 atoms): 10 s on 4 vCPUs (Intel Xeon).", "r²SCAN+U single point, 28 runs: from 9 s (8 atoms, 5×5×5 k-mesh, spin-polarised) to 25 s (16 atoms, 64 k-points, spin-polarised, light settings) on 4 vCPUs (AMD EPYC), summing to 8.7 min.", "r²SCAN+U single point, 26 runs (spin-polarised): from 12 s (16 atoms, 64 k-points, light settings) to 77 s (16 atoms, 480 k-points) on 16 vCPUs (AMD EPYC), summing to 10 min.", "r²SCAN+U search for the lowest filling of the orbitals, 4 runs (spin-polarised, light settings): from 25 s to 51 s (both of those: 8 atoms, 32 k-points) on 4 vCPUs (AMD EPYC), summing to 2.9 min.", "r²SCAN+U relaxation, 11 runs (spin-polarised): from 18 s (16 atoms, 120 k-points, 2 steps) to 2.7 min (32 atoms, 60 k-points, 13 steps) on 16 vCPUs (AMD EPYC), summing to 9.6 min.", "r²SCAN+U single point, 4 runs (light settings): from 12 s (8 atoms, 200 k-points) to 35 s (16 atoms, 100 k-points, spin-polarised) on 4 vCPUs (AMD EPYC), summing to 1.7 min.", "r²SCAN+U single point, 9 runs (spin-polarised, light settings): from 17 s (8 atoms, 200 k-points) to 27 s (8 atoms, 175 k-points) on 4 vCPUs (AMD EPYC), summing to 3.2 min.", "r²SCAN+U single point, 3 runs (16 atoms, spin-polarised, light settings): from 10 s (100 k-points) to 12 s (90 k-points) on 16 vCPUs (AMD EPYC), summing to 33 s.", "r²SCAN+U single point with band energies, 2 runs (8 atoms, 448 k-points, spin-polarised): 16 s (bands at 42 k-points) and 30 s (bands at 337 k-points) on 16 vCPUs (AMD EPYC).", "Together these used 6.7 vCPU-hours."]}}